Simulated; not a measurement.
{"formula": "YRh2B2", "space_group": "I4/mmm", "property": "plasma frequency and Fermi velocity", "method": {"name": "r²SCAN", "program": "The DFT code and BoltzTraP2 26.3.1", "known_error": "In our tests on 28 metals, its plasma frequencies missed the measured ones by 13% in the median and were mostly too high, most of all in the magnets Fe and FeSn, at 1.7 and 2.6 times the measured."}, "notes": ["BoltzTraP2 interpolated the bands from 264 irreducible k-points. The sums over the Fermi surface are at 300 K, without spin–orbit coupling. The plasma frequency is Drude's, unscreened. All electrons are taken to have one mean free path λ, which isn't calculated. Correlations that make electrons heavier are left out."], "caution": "The crystal's structure or ground state is in some doubt; see the notes after the results.", "structure": {"cell": {"a": 3.811, "c": 9.45}, "sites": [["Y", "2a", 0, 0, 0], ["Rh", "4d", 0, 0.5, 0.25], ["B", "4e", 0, 0, 0.3545]], "relaxed_in": "r²SCAN", "starting_structure": "a calculated one from the Alexandria database"}, "values": {"plasma_frequency_eV": 5.06, "rms_fermi_velocity_1e5_m_per_s": 7.3, "resistivity_times_mean_free_path_1e-16_ohm_m2": 14.6, "lowest_plasma_frequency_eV": 4.52, "highest_plasma_frequency_eV": 5.98, "resistivity_times_mean_free_path_along_best_axis_1e-16_ohm_m2": 11.0, "resistivity_times_mean_free_path_along_worst_axis_1e-16_ohm_m2": 17.5}, "ground_state": {"method": "r²SCAN", "program": "dft", "energy_above_hull_meV_per_atom": 39, "magnetic_order": "none"}, "notes_on_the_results": {"notes": ["The plasma frequency is 4.52 eV in the ab plane and 5.98 along c, with a root mean square of 5.06. On their own k-mesh, these sums have 0.25 states per eV and atom at the Fermi level.", "The resistivity times λ is 17.5 × 10⁻¹⁶ Ω m² in the ab plane and 11.0 along c, with a harmonic mean of 14.6.", "The remaining notes are on the crystal's structure and ground state.", "Another structure of this formula, one built by analogy with a form of YIr₂B₂, in space group Fddd, lies 15 meV per atom below the crystal."]}, "run_times": {"this_property": ["r²SCAN single point with band energies, 3 runs (5 atoms, 600 k-points): from 6 s (bands at 108 k-points) to 10 s (bands at 320 k-points) on 4 vCPUs (AMD EPYC), summing to 25 s.", "BoltzTraP2, band interpolation and Boltzmann transport, 2 runs (5 atoms, 4 bands): 9 s (108 irreducible k-points) and 9 s (264 irreducible k-points) on 4 vCPUs (AMD EPYC).", "Together these used 2.9 vCPU-minutes."]}}